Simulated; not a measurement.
{"formula": "CsAuBr3", "space_group": "I4/mmm", "property": "an insulator's quasiparticle gap, as photoemission measures it", "method": {"name": "G₀W₀, starting from the crystal as relaxed in r²SCAN+rVV10", "program": "dft", "settings": {"start": "r²SCAN"}, "as_run": ["G₀W₀ from r²SCAN, by the DFT code, on the structure that r²SCAN+rVV10 relaxed in the DFT code, with the screening's full dependence on frequency and without spin–orbit coupling or phonons."], "by_quantity": ["band gap, least direct gap: G₀W₀ from r²SCAN"], "in_general": "One step of many-body perturbation theory corrects a starting functional's band edges for screened exchange and correlation. Excitons, phonons and spin–orbit coupling, which usually lower absorption edges, are left out. Started from r²SCAN it averaged 0.1 eV above 24 simple solids' measured gaps, and started from HSE06 0.3, scattering by 0.2. Those tests extrapolated the basis, where this calculation takes the DFT code's correction for it, and their errors needn't hold where compact d or f levels form a band edge. The DFT code calculates the quasiparticle levels. Our own scripts extrapolate them in k-points, apply the DFT code's correction for the incomplete basis, interpolate the corrections onto the crystal's denser bands, and for heavy atoms may estimate spin–orbit coupling from its effect in r²SCAN."}, "notes": ["G₀W₀ from r²SCAN, by the DFT code, on the structure that r²SCAN+rVV10 relaxed in the DFT code, with the screening's full dependence on frequency and without spin–orbit coupling or phonons."], "caution": "Some of these results are doubtful; see the notes after them.", "structure": {"cell": {"a": 7.677, "c": 11.26}, "sites": [["Cs", "4d", 0, 0.5, 0.25], ["Au", "2a", 0, 0, 0], ["Au", "2b", 0, 0, 0.5], ["Br", "4e", 0, 0, 0.2174], ["Br", "8h", 0.2704, 0.2704, 0]], "relaxed_in": "r²SCAN+rVV10", "starting_structure": "a calculated one from the Materials Project"}, "values": {"band_gap_by_G₀W₀_from_r²SCAN_in_eV": 0.9, "least_direct_gap_by_G₀W₀_from_r²SCAN_in_eV": 0.95, "excess_of_the_least_direct_gap_over_the_band_gap_by_G₀W₀_from_r²SCAN_in_eV": 0.05}, "notes_on_the_results": {"notes": ["Band gap by G₀W₀: 0.90 eV, indirect, from a point near k = (0.4, 0, 0) to a point near k = (0.5, 0, 0.21). At their nearest, the two edges' k-points lie 0.14 Å⁻¹ apart. The least direct gap is 0.95 eV, at a point near k = (0.45, 0, 0.03). Here k is in the reciprocal axes of the conventional cell.", "In r²SCAN without rVV10, G₀W₀'s two edge states lie 0.43 eV apart. With bare exact exchange in place of r²SCAN's exchange and correlation they would lie 3.9 eV apart, so screening takes back 3.0 eV. The quasiparticles' weights Z are 0.70 at the top and 0.70 at the bottom.", "Convergence: 128 k-points, with the screening and the empty bands cut off at 100 eV, give an unconverged 0.85 eV between the final edge states. Extrapolating the mesh, from 64 and 128 points, changes that by +0.05 eV. The DFT code's own correction for the incomplete basis, taken from two further runs on that finer mesh, one without it and one with it and with the program's own choice of bands and screening cutoff, changes those states' separation by 0.00 eV. An edge lies between the mesh's points, where the correction is interpolated. The numerical error is about ±0.26 eV, mostly from the basis. That error's share from the basis isn't measured for this crystal, but is taken as 40% of the correction, and at least 0.25 eV.", "The compact d levels of Au converge very slowly with the basis in GW, so where they form a band edge, the gap rests on the DFT code's correction for that basis, and may be off by a few tenths of an eV. But its accuracy isn't established for Au, where the error may be larger. Spin–orbit coupling changes r²SCAN's gap by under 0.02 eV."], "on_the_method": {"caveats": ["The compact d levels of Au converge very slowly with the basis in GW, so where they form a band edge, the gap rests on the DFT code's correction for that basis, and may be off by a few tenths of an eV. But its accuracy isn't established for Au, where the error may be larger.", "An edge lies between the mesh's points, where the correction is interpolated. The numerical error is about ±0.26 eV, mostly from the basis. That error's share from the basis isn't measured for this crystal, but is taken as 40% of the correction, and at least 0.25 eV."], "uncertainty_of_the_calculation": {"band gap": "0.26 eV"}}}, "run_times": {"this_calculation": ["G₀W₀@r²SCAN quasiparticle energies with their ground state (10 atoms, 16 k-points, 803 bands, 100 eV screening cutoff): 26 s on 4 vCPUs (AMD EPYC).", "G₀W₀@r²SCAN quasiparticle energies with their ground state, 2 runs (10 atoms, 803 bands, 100 eV screening cutoff): 18 s (3×3×3 k-mesh) and 2.2 min (4×4×4 k-mesh) on 16 vCPUs.", "G₀W₀@r²SCAN quasiparticle energies with their ground state (10 atoms, 128 k-points, 803 bands, 100 eV screening cutoff): 34 s on 60 vCPUs (AMD EPYC).", "r²SCAN+rVV10 single point with band energies, 3 runs (10 atoms, 75 k-points): from 7 s (bands at 11 k-points) to 9 s (bands at 13 k-points) on 4 vCPUs (AMD EPYC), summing to 23 s.", "G₀W₀@r²SCAN quasiparticle energies without the basis correction, with their ground state (10 atoms, 128 k-points, 803 bands, 100 eV screening cutoff): 4.2 min on 16 vCPUs (Intel Xeon).", "G₀W₀@r²SCAN quasiparticle energies with the basis correction, with their ground state (10 atoms, 128 k-points, 435 bands, 100 eV screening cutoff): 3.3 min on 16 vCPUs (Intel Xeon).", "r²SCAN single point, 2 runs (10 atoms): 5 s (3×3×3 k-mesh) and 8 s (5×5×5 k-mesh) on 4 vCPUs (AMD EPYC).", "r²SCAN single point with band energies, 5 runs (10 atoms, 75 k-points): from 7 s (bands at 11 k-points) to 13 s (bands at 60 k-points) on 4 vCPUs (AMD EPYC), summing to 48 s.", "r²SCAN+SOC single point with band energies (10 atoms, 75 k-points, with a search for the band edges over many further k-points): 32 s on 16 vCPUs (AMD EPYC).", "Together these used 3.5 vCPU-hours."]}}